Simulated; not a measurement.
{"formula": "VGa", "space_group": "P2_1/m", "property": "plasma frequency and Fermi velocity", "method": {"name": "r²SCAN", "program": "The DFT code and BoltzTraP2 26.3.1", "known_error": "In our tests on 28 metals, its plasma frequencies missed the measured ones by 13% in the median and were mostly too high, most of all in the magnets Fe and FeSn, at 1.7 and 2.6 times the measured."}, "notes": ["BoltzTraP2 interpolated the bands from 1276 irreducible k-points. The sums over the Fermi surface are at 300 K, without spin–orbit coupling. The plasma frequency is Drude's, unscreened. All electrons are taken to have one mean free path λ, which isn't calculated. Correlations that make electrons heavier are left out.", "These are the figures of the magnetic order that is given, and can change much with that order.", "The remaining notes are on the crystal's structure and ground state.", "r²SCAN can give a metal moments that are too large, or that the real one lacks, and can choose the wrong order.", "r²SCAN's large moments on V made several metals' volumes over 5% too large in our tests."], "caution": "Some of these results are doubtful; see the notes after them.", "structure": {"cell": {"a": 2.731, "b": 4.441, "c": 4.759, "beta": 93.86}, "sites": [["V", "2e", 0.0808, 0.25, 0.3492], ["Ga", "2e", 0.5067, 0.25, 0.8374]], "relaxed_in": "r²SCAN", "starting_structure": "a calculated one from the Alexandria database"}, "values": {"plasma_frequency_eV": 1.17, "rms_fermi_velocity_1e5_m_per_s": 2.3, "resistivity_times_mean_free_path_1e-16_ohm_m2": 92.1, "lowest_plasma_frequency_eV": 0.97, "highest_plasma_frequency_eV": 1.4, "resistivity_times_mean_free_path_along_best_axis_1e-16_ohm_m2": 66.8, "resistivity_times_mean_free_path_along_worst_axis_1e-16_ohm_m2": 126}, "ground_state": {"method": "r²SCAN", "program": "dft", "energy_above_hull_meV_per_atom": 0, "magnetic_order": "antiferromagnetic"}, "notes_on_the_results": {"notes": ["The plasma frequency is 1.40 eV at 2° from the normal to the ab plane, 1.09 along b and 0.97 at 2° from a, with a root mean square of 1.17. On their own k-mesh, these sums have 0.14 states per eV and atom at the Fermi level.", "The resistivity times λ is 66.8 × 10⁻¹⁶ Ω m² normal to the ab plane, 103 along b and 126 along a, with a harmonic mean of 92.1.", "In this method it has few carriers, whose number rests on a slight overlap of the bands, so these figures are only rough."]}, "run_times": {"this_property": ["r²SCAN single point with band energies, 6 runs (8 atoms, 784 k-points, spin-polarised): from 14 s (bands at 501 k-points) to 35 s (bands at 638 k-points) on 16 vCPUs, summing to 2.4 min.", "BoltzTraP2, band interpolation and Boltzmann transport, 3 runs (8 atoms, 10 bands): from 4 s (172 irreducible k-points) to 11 s (1,276 irreducible k-points) on 4 vCPUs (AMD EPYC), summing to 20 s.", "Together these used 40 vCPU-minutes."]}}